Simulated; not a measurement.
{"material": "amorphous SiO₂/largely crystalline HfO₂ with an oxide layer of 50% Sc and 50% Zr", "family": "dipole layers between amorphous silica and largely crystalline hafnia", "design": {"dopant": "Sc", "codopant": "Zr", "share": 50}, "added_cations_1e14_per_cm2": {"Sc": 3.63, "Zr": 3.63}, "method": "Learned potentials made this structure. NEP89 quenched the two films, and PET-MAD relaxed them, and then, with every mass set to 25 u, melted the middle of the stack at 5000 K, held it at 3200 K for 4.5 ps, cooled it to 1400 K in 9 ps and then to 100 K, and relaxed it. r²SCAN at 500 eV (PAW, Γ point, dipole correction) then relaxed it for up to 12 steps, towards 0.12 eV/Å. Atoms tagged 0 stayed where the potentials put them, and those tagged 2 moved as one body. The undoped stacks' and crystalline oxides' values were calculated beforehand in the DFT code, with the same PAW files. A threshold shift is the vacuum step of a blank, which is the same stack with a layer of HfO₂, less this stack's.", "check_against_measurements": "This method missed its check: for six elements, differences between mean shifts were 0.32 V off, where 0.25 was allowed and predicting no change gives 0.44. That supports a large change's direction, and not its size. The other quantities are unchecked. Measured with Sc alone, in other stacks: −0.05 V for a whole film of its oxide, with fixed charge taken out (Adachi et al., ECS Transactions 11(4), 157, 2007). No measured shift was compared for Zr.", "limits": "There is no silicon channel, gate metal or fixed charge, and the layer was put at the interface by hand. The potentials have no explicit long-range electrostatics. PET-MAD's energies favour large dipoles more than r²SCAN's do, so it probably exaggerates differences between layers. The slab's free faces can set its gap. The melt's height is fixed by an assumed volume for each oxide, which the added thickness mostly repeats.", "note": "This is one small glass. Its step scatters from glass to glass by 0.6 to 1.2 V, depending on the layer, so only the mean of many is a prediction. A state's shares are as the DFT code divides it among the atoms, and another division would give other shares.", "zero_of_the_shifts": "The blank only adds HfO₂ to HfO₂, which should shift nothing, yet its vacuum step lies 0.26 ± 0.05 V from that of the stack with no layer, for an unknown cause. So the zero of these shifts is unsure by about that much, and those from the blank were mostly more negative than the measured ones. This layer's mean shift is negative from the blank and positive from the stack with no layer, so the calculation doesn't show which way it moves a threshold.", "threshold_shift_of_all_cells_V": {"mean": -0.01, "standard_error": 0.059, "cells": 127, "mean_from_the_stack_with_no_layer": 0.251}, "r2SCAN": {"vacuum_step_hafnia_less_silica_eV": -1.508, "slab_gap_eV": 4.215, "highest_filled_state_shares": {"Si": 0.0, "O": 0.95, "Hf": 0.05, "Zr": 0.0, "Sc": 0.0}, "lowest_empty_state_shares": {"Si": 0.0, "O": 0.34, "Hf": 0.12, "Zr": 0.47, "Sc": 0.07}, "threshold_shift_V": -0.344, "largest_force_left_eV_per_angstrom": 0.057, "dopants": {"Sc": {"effective_coordination_number": 4.91, "oxygen_bond_angstrom": 2.072, "share_of_its_oxygens_on_Si": 0.47, "share_of_its_oxygens_on_Hf": 0.65}, "Zr": {"effective_coordination_number": 5.65, "oxygen_bond_angstrom": 2.126, "share_of_its_oxygens_on_Si": 0.22, "share_of_its_oxygens_on_Hf": 0.91}}, "Si_O_Si_bridges": 41, "oxygens_on_one_Si": 14, "O_O_bonds": 0}, "structure_from_the_learned_potentials": {"cell_angstrom": [10.5, 10.5, 29.0], "elements": "Si Si Si O O O O O Si O O O O O O O O O Si O Si O O O Si O O O O O Si O Si O O Si Si O Si Si Si O O O Si O O O Si O O Si O Si Si O O O O O O O O Si O O O Si Si O Si Si Hf O O Hf Hf O Hf O O O O O O Hf O Hf O Hf Hf O O Hf Hf O O O O Hf O O Hf O O O O Hf Hf Hf O Hf O O O O O Hf O O O O O Hf O Hf Hf O Hf O O O Hf O Hf O O O O O Hf O O O Zr O Sc Sc O O Sc O O O O O O Zr O O Zr O O Sc O Zr", "tags": "1010001100100101101101001010101101011000111101100110110100011001010110001221222122211212222212121222111211211122111121211121212211112222212111211111111111111111111111", "positions_angstrom": [[5.314, 9.511, 10.719], [5.356, 6.507, 5.931], [5.509, 1.657, 9.259], [4.18, 5.397, 5.77], [1.628, 4.806, 5.699], [1.114, 8.47, 7.866], [4.861, 2.615, 10.407], [4.316, 4.281, 12.36], [8.049, 5.33, 6.143], [6.78, 2.412, 8.596], [8.336, 3.587, 17.704], [6.089, 2.103, 6.079], [2.906, 4.525, 7.995], [2.898, 1.336, 12.422], [0.042, 10.028, 6.067], [8.853, 3.314, 11.817], [5.892, 9.507, 12.198], [6.75, 5.894, 5.338], [3.18, 5.55, 9.243], [8.49, 0.837, 12.753], [1.043, 8.726, 6.273], [5.511, 8.159, 9.824], [2.514, 9.02, 5.714], [9.442, 9.755, 8.399], [0.642, 1.711, 9.567], [4.476, 9.098, 7.618], [3.698, 9.654, 10.866], [7.927, 3.803, 6.652], [0.406, 1.987, 12.731], [8.487, 1.21, 6.848], [8.294, 4.693, 11.209], [1.871, 0.753, 10.088], [0.017, 8.71, 9.023], [8.535, 5.86, 12.299], [3.513, 2.834, 6.058], [2.563, 0.127, 11.397], [2.844, 3.254, 16.336], [0.571, 7.324, 5.613], [4.574, 1.642, 6.431], [4.758, 7.742, 8.452], [9.481, 1.858, 11.936], [1.596, 9.718, 12.501], [5.947, 0.27, 9.93], [4.476, 0.305, 18.182], [0.358, 5.767, 6.052], [1.126, 3.159, 10.043], [0.782, 9.017, 10.365], [5.62, 6.753, 7.514], [9.351, 6.058, 8.578], [2.255, 5.653, 10.598], [8.914, 4.998, 9.733], [4.083, 9.208, 6.037], [4.627, 5.135, 9.832], [1.936, 6.016, 12.196], [9.804, 0.37, 7.271], [9.654, 7.403, 9.386], [4.896, 7.964, 5.312], [0.142, 5.61, 7.673], [4.504, 1.344, 8.036], [9.804, 1.288, 10.437], [1.461, 4.641, 12.844], [0.369, 1.413, 7.975], [4.37, 0.25, 5.613], [5.162, 4.127, 10.973], [9.456, 5.36, 5.317], [3.056, 6.705, 13.177], [3.315, 7.041, 8.618], [0.485, 8.649, 11.885], [8.885, 9.953, 13.526], [8.207, 6.273, 7.464], [3.06, 4.377, 6.371], [7.349, 2.369, 7.06], [5.126, 9.771, 19.724], [10.029, 5.269, 23.632], [6.532, 8.076, 23.687], [1.547, 0.224, 19.572], [1.282, 9.227, 23.256], [10.031, 0.019, 23.633], [8.279, 3.977, 23.261], [6.81, 6.43, 20.05], [1.281, 7.757, 21.866], [1.279, 5.233, 21.674], [3.029, 5.27, 23.627], [5.574, 5.644, 17.492], [7.017, 7.152, 15.944], [3.031, 1.394, 22.157], [4.107, 2.474, 17.105], [8.282, 9.226, 23.26], [6.527, 2.827, 23.688], [6.53, 1.39, 22.162], [1.28, 3.977, 23.255], [8.278, 2.506, 21.874], [10.316, 1.312, 19.866], [3.031, 6.644, 22.157], [8.258, 4.691, 19.577], [4.789, 10.483, 21.675], [3.062, 9.302, 19.965], [3.031, 8.08, 23.683], [4.786, 5.234, 21.676], [4.781, 3.977, 23.258], [1.301, 6.246, 18.051], [6.468, 4.852, 14.705], [1.598, 4.808, 19.386], [8.281, 7.756, 21.871], [6.09, 1.126, 20.001], [4.636, 7.619, 18.855], [8.28, 5.23, 21.677], [2.525, 7.867, 18.652], [8.366, 7.802, 19.198], [4.566, 5.462, 14.094], [4.783, 7.758, 21.869], [10.028, 1.391, 22.16], [1.559, 3.58, 17.388], [3.529, 4.064, 19.277], [6.743, 8.94, 18.84], [5.961, 6.936, 13.282], [8.28, 10.481, 21.678], [5.589, 8.832, 14.018], [6.53, 5.267, 23.634], [2.531, 2.001, 15.294], [0.759, 7.129, 12.227], [3.779, 9.761, 14.27], [1.279, 10.483, 21.673], [7.309, 5.031, 16.546], [10.034, 8.079, 23.683], [4.719, 2.333, 19.097], [4.784, 9.227, 23.258], [1.278, 2.506, 21.866], [0.044, 9.853, 16.681], [1.816, 10.082, 15.61], [6.235, 3.89, 19.489], [0.926, 9.087, 18.527], [6.532, 6.641, 22.161], [4.781, 2.508, 21.868], [10.03, 6.642, 22.159], [6.531, 0.017, 23.636], [3.032, 0.02, 23.626], [8.344, 6.08, 18.078], [3.028, 2.83, 23.681], [7.737, 8.944, 14.112], [4.964, 5.579, 19.451], [3.072, 1.523, 20.051], [10.031, 2.829, 23.685], [0.68, 7.819, 15.66], [10.191, 2.295, 18.053], [3.41, 4.513, 15.473], [2.026, 3.139, 11.799], [1.508, 0.813, 13.997], [9.269, 8.375, 17.497], [6.704, 4.448, 11.119], [2.542, 8.166, 14.933], [2.921, 6.349, 20.049], [9.515, 8.98, 12.37], [10.043, 10.325, 14.602], [4.425, 7.265, 15.226], [1.306, 0.949, 17.698], [5.59, 9.692, 15.962], [3.716, 0.227, 16.252], [8.985, 5.63, 15.447], [10.218, 3.98, 19.488], [7.827, 6.613, 13.98], [3.316, 8.646, 16.942], [9.753, 6.626, 20.095], [10.152, 6.65, 16.787], [9.313, 0.867, 17.065], [5.48, 7.868, 16.976]]}, "structure_after_r2SCAN": {"cell_angstrom": [10.5, 10.5, 29.0], "elements": "Si Si Si O O O O O Si O O O O O O O O O Si O Si O O O Si O O O O O Si O Si O O Si Si O Si Si Si O O O Si O O O Si O O Si O Si Si O O O O O O O O Si O O O Si Si O Si Si Hf O O Hf Hf O Hf O O O O O O Hf O Hf O Hf Hf O O Hf Hf O O O O Hf O O Hf O O O O Hf Hf Hf O Hf O O O O O Hf O O O O O Hf O Hf Hf O Hf O O O Hf O Hf O O O O O Hf O O O Zr O Sc Sc O O Sc O O O O O O Zr O O Zr O O Sc O Zr", "tags": "1010001100100101101101001010101101011000111101100110110100011001010110001221222122211212222212121222111211211122111121211121212211112222212111211111111111111111111111", "positions_angstrom": [[5.445, 9.491, 10.668], [5.356, 6.507, 5.931], [5.533, 1.63, 9.241], [4.18, 5.397, 5.77], [1.628, 4.806, 5.699], [1.114, 8.47, 7.866], [4.91, 2.578, 10.406], [4.443, 4.27, 12.322], [8.049, 5.33, 6.143], [6.78, 2.412, 8.596], [8.719, 3.5, 17.559], [6.089, 2.103, 6.079], [2.906, 4.525, 7.995], [3.007, 1.367, 12.367], [0.042, 10.028, 6.067], [8.907, 3.228, 11.749], [6.128, 9.463, 12.095], [6.75, 5.894, 5.338], [3.232, 5.534, 9.232], [8.628, 0.804, 12.799], [1.043, 8.726, 6.273], [5.559, 8.118, 9.802], [2.514, 9.02, 5.714], [9.442, 9.755, 8.399], [0.713, 1.68, 9.557], [4.476, 9.098, 7.618], [3.844, 9.682, 10.867], [7.927, 3.803, 6.652], [0.513, 2.0, 12.74], [8.487, 1.21, 6.848], [8.384, 4.62, 11.148], [1.986, 0.741, 10.02], [0.017, 8.71, 9.023], [8.743, 5.785, 12.198], [3.513, 2.834, 6.058], [2.692, 0.158, 11.341], [3.176, 3.169, 16.234], [0.571, 7.324, 5.613], [4.574, 1.642, 6.431], [4.758, 7.742, 8.452], [9.597, 1.811, 11.944], [1.736, 9.747, 12.432], [6.041, 0.239, 9.843], [4.838, 0.194, 18.042], [0.358, 5.767, 6.052], [1.158, 3.136, 10.049], [0.882, 8.975, 10.315], [5.62, 6.753, 7.514], [9.351, 6.058, 8.578], [2.356, 5.591, 10.624], [8.965, 4.927, 9.666], [4.083, 9.208, 6.037], [4.693, 5.097, 9.775], [2.108, 6.004, 12.223], [9.804, 0.37, 7.271], [9.651, 7.401, 9.392], [4.896, 7.964, 5.312], [0.142, 5.61, 7.673], [4.504, 1.344, 8.036], [9.932, 1.184, 10.471], [1.595, 4.654, 12.891], [0.369, 1.413, 7.975], [4.37, 0.25, 5.613], [5.247, 4.099, 10.919], [9.456, 5.36, 5.317], [3.287, 6.67, 13.141], [3.315, 7.041, 8.618], [0.651, 8.647, 11.849], [9.075, 9.911, 13.514], [8.207, 6.273, 7.464], [3.06, 4.377, 6.371], [7.349, 2.369, 7.06], [5.48, 9.656, 19.575], [10.426, 5.139, 23.482], [6.929, 7.946, 23.537], [1.924, 0.124, 19.439], [1.68, 9.097, 23.106], [10.428, -0.111, 23.483], [8.677, 3.846, 23.111], [7.186, 6.324, 19.908], [1.678, 7.627, 21.716], [1.676, 5.102, 21.524], [3.427, 5.139, 23.477], [5.9, 5.567, 17.355], [7.341, 7.054, 15.854], [3.428, 1.263, 22.007], [4.442, 2.355, 16.957], [8.68, 9.096, 23.11], [6.925, 2.696, 23.538], [6.927, 1.26, 22.013], [1.677, 3.847, 23.106], [8.675, 2.375, 21.724], [10.684, 1.188, 19.761], [3.429, 6.513, 22.008], [8.642, 4.594, 19.43], [5.186, 10.352, 21.525], [3.428, 9.196, 19.826], [3.429, 7.949, 23.533], [5.183, 5.103, 21.526], [5.178, 3.847, 23.108], [1.652, 6.145, 17.91], [6.76, 4.795, 14.591], [1.971, 4.686, 19.221], [8.678, 7.626, 21.722], [6.473, 1.005, 19.851], [4.976, 7.533, 18.724], [8.677, 5.1, 21.527], [2.858, 7.763, 18.526], [8.72, 7.692, 19.076], [4.866, 5.421, 14.019], [5.18, 7.627, 21.719], [10.426, 1.261, 22.01], [1.919, 3.484, 17.313], [3.918, 3.945, 19.139], [7.091, 8.812, 18.676], [6.235, 6.873, 13.174], [8.677, 10.35, 21.528], [5.828, 8.765, 13.902], [6.927, 5.137, 23.485], [2.786, 1.952, 15.196], [0.97, 7.156, 12.264], [4.038, 9.691, 14.154], [1.676, 10.352, 21.524], [7.635, 4.935, 16.418], [10.431, 7.948, 23.534], [5.106, 2.218, 18.948], [5.181, 9.097, 23.108], [1.676, 2.376, 21.716], [0.348, 9.743, 16.608], [2.085, 10.011, 15.485], [6.616, 3.794, 19.312], [1.248, 8.98, 18.46], [6.929, 6.51, 22.011], [5.178, 2.377, 21.718], [10.427, 6.512, 22.009], [6.928, -0.113, 23.486], [3.429, -0.111, 23.476], [8.68, 5.984, 17.933], [3.426, 2.699, 23.532], [7.946, 8.883, 14.07], [5.33, 5.476, 19.298], [3.466, 1.405, 19.908], [10.428, 2.698, 23.535], [0.984, 7.74, 15.555], [10.516, 2.182, 17.956], [3.736, 4.446, 15.407], [2.099, 3.162, 11.78], [1.67, 0.803, 13.96], [9.614, 8.252, 17.378], [6.787, 4.428, 11.078], [2.828, 8.108, 14.836], [3.291, 6.227, 19.897], [9.677, 8.963, 12.327], [10.262, 10.251, 14.563], [4.729, 7.209, 15.13], [1.634, 0.85, 17.576], [5.877, 9.626, 15.834], [4.007, 0.151, 16.132], [9.289, 5.549, 15.303], [10.586, 3.87, 19.362], [8.105, 6.562, 13.884], [3.61, 8.593, 16.833], [10.119, 6.506, 19.938], [10.488, 6.521, 16.65], [9.61, 0.731, 17.038], [5.821, 7.816, 16.865]]}, "run_times": ["melt and quench of 2 cells with the learned potential PET-MAD, 64 runs (166 atoms): 2,042 to 5,586 s each on 4 vCPUs (AMD EPYC, Intel Xeon).", "r²SCAN relaxation, 128 runs (166 atoms): 121 to 901 s each on 16 vCPUs (AMD EPYC, Intel Xeon).", "HSE06 single point, 4 runs (166 atoms): 577 to 1,641 s each on 16 vCPUs (AMD EPYC, Intel Xeon)."]}